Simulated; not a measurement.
{"formula": "CrMnRh6", "space_group": "P4/mmm", "property": "relaxed structure and formation energy", "method": {"name": "r²SCAN", "program": "dft", "known_error": "On magnetic metals in our tests, it missed measured formation enthalpies by 0.08 eV per atom and volumes by 2% on average. Its competing phases and elements may have used any of our builds. Put on one zero, their energies agreed within 0.13 meV per atom in nine of ten, but about one magnetic run in fifty ended in another state."}, "notes": ["A learned potential took the relaxation's first steps, and DFT finished it. No distortion of lower symmetry was looked for, except any that an order of spins or orbitals brings, so the crystal may be unstable against one.", "The hull is built from a list of measured and predicted phases of these elements, in the same method. Most of those were relaxed by a learned potential and then loosely by DFT, which in a few left the potential's cell as it was.", "In our tests the cohesive energies of 22 transition metals missed by 0.4 eV per atom on average, and a compound carries its elements' errors in proportion.", "The states at the Fermi level are averaged over about 0.1 eV.", "A label such as Rh1 counts that element's sites, in the structure's order.", "The formation energy is relative to antiferromagnetic bcc Cr, antiferromagnetic δ-Mn (lower in r²SCAN than its usual form) and fcc Rh.", "Our list of phases has no other structure of this formula, so none was compared.", "r²SCAN puts the magnetic metals Cr, Fe and Co too low in energy beside many of their compounds, so one that has been made can seem unstable, most of all where that element is among its competing phases. In our tests, the formation energies of CoSb, Co₂P, Zr₂Co, HfCo₂, FeGe, FeSi and Cr₃Si lay about 0.1 to 0.2 eV per atom above measured ones, but those of Pt's alloys with Cr or Fe (CrPt₃, FePt, FePt₃ and Fe₃Pt) lay about as far below.", "r²SCAN can give a metal moments that are too large, or that the real one lacks, and can choose the wrong order."], "values": {"formation_energy_eV_per_atom": -0.183, "energy_above_hull_meV_per_atom": 7, "cohesive_energy_eV_per_atom": 5.1, "band_gap_eV": 0.0, "states_at_fermi_level_per_eV_per_atom": 1.07, "unenhanced_sommerfeld_coefficient_mJ_per_K2_per_mol_of_atoms": 2.52, "density_g_per_cm3": 11.02, "volume_Å3_per_atom": 13.65, "magnetic_order": "antiferromagnetic", "kind_of_order_is_decided_in_this_method": true, "net_moment_μB_per_formula_unit": 0.0, "dimensions_of_bonding": 3, "is_polar": false, "nearest_neighbours_Å": {"Rh–Rh": 2.66, "Cr–Rh": 2.67, "Mn–Rh": 2.68}, "neighbours": {"Cr": "12 Rh (8 at 2.67 and 4 at 2.68 Å) [cuboctahedron]", "Mn": "12 Rh (4 at 2.68 and 8 at 2.70 Å) [cuboctahedron]", "Rh1": "8 Rh at 2.68 Å, 2 Cr at 2.68 Å and 2 Mn at 2.68 Å [cuboctahedron]", "Rh2": "8 Rh (2 at 2.66, 4 at 2.68 and 2 at 2.71 Å), 2 Cr at 2.67 Å and 2 Mn at 2.70 Å [cuboctahedron]"}, "shortest_distances_of_other_pairs_Å": {"Cr–Cr": 3.79, "Mn–Mn": 3.79, "Cr–Mn": 3.8}, "lowest_mixture_of_other_formulas": [{"formula": "CrRh3", "space_group": "Pm-3m", "share_of_atoms": 0.5, "formation_energy_eV_per_atom": -0.155, "structure_is_from": "the Materials Project"}, {"formula": "MnRh7", "space_group": "Fm-3m", "share_of_atoms": 0.333, "formation_energy_eV_per_atom": -0.129, "structure_is_by_analogy": true}, {"formula": "MnRh", "space_group": "Pm-3m", "share_of_atoms": 0.167, "formation_energy_eV_per_atom": -0.42, "structure_is_from": "the Materials Project"}], "energy_above_that_mixture_meV_per_atom": 7}, "structure": {"cell": {"a": 5.369, "c": 3.786}, "sites": [["Cr", "1a", 0, 0, 0], ["Mn", "1c", 0.5, 0.5, 0], ["Rh", "2f", 0, 0.5, 0], ["Rh", "4k", 0.2472, 0.2472, 0.5]], "relaxed_in": "r²SCAN", "before_relaxation": {"source": "a calculated one from the Alexandria database", "space_group": "P4/mmm", "cell": {"a": 5.377, "c": 3.806}, "sites": [["Cr", "1a", 0, 0, 0], ["Mn", "1c", 0.5, 0.5, 0], ["Rh", "2f", 0, 0.5, 0], ["Rh", "4k", 0.2472, 0.2472, 0.5]]}}, "run_times": {"relaxation_and_ground_state": ["The learned potential PET-OMat, first guess at the structure, which DFT may not use (8 atoms): 8 s on 4 vCPUs (AMD EPYC).", "r²SCAN single point, 8 runs (spin-polarised): from 8 s (8 atoms, 72 k-points) to 23 s (8 atoms, 784 k-points) on 4 vCPUs (AMD EPYC), summing to 1.9 min.", "r²SCAN single point, 8 runs (spin-polarised): from 6 s (16 atoms, 192 k-points, light settings) to 35 s (32 atoms, 200 k-points) on 16 vCPUs (AMD EPYC), summing to 2.3 min.", "r²SCAN relaxation, 3 runs (spin-polarised, 5 steps): from 10 s (8 atoms, 350 k-points) to 30 s (32 atoms, 5×5×5 k-mesh) on 16 vCPUs (AMD EPYC), summing to 59 s.", "r²SCAN single point with band energies (16 atoms, 400 k-points, bands at 100 k-points, spin-polarised): 36 s on 16 vCPUs (AMD EPYC).", "Together these used 70 vCPU-minutes."]}}